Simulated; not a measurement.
{"formula": "UNp2F11", "space_group": "Ibam", "property": "Mössbauer parameters", "of": {"nucleus": "237Np"}, "method": {"name": "r²SCAN", "program": "dft", "known_error": "In our tests its isomer shifts missed 6 measured ones by 6 mm/s on average, of a range of 92."}, "notes": ["The parameters are for atoms at rest. They are calculated with harder PAW data than usual. Velocities are for the γ ray of 59.54 keV. They are calculated without the U, on the structure and in the magnetic order that r²SCAN+U gave. The coupling is eQVzz, for the ground level's tabulated quadrupole moment Q of +3886 mb (Stone, IAEA, INDC(NDS)-0833, 2021).", "The isomer shift is against NpAl₂, from the density at the nucleus by a straight line that is fitted to the measured shifts of 6 sites. So few sites, of which only one is in a metal, make the known error itself unsure. The one of Np(VI) was missed by 16 mm/s when it was left out of the fit. We haven't compared this nucleus's calculated couplings with measured ones.", "Spin–orbit coupling is left out, which can move the gradients at and beside U and Np. In our tests it moved some heavy elements' by next to nothing, and Bi's in Bi₂Se₃ by over half.", "The gradients are those of the magnetic state, whose order, uneven filling of the orbitals or slight distortion can give a site a gradient or an asymmetry that the structure's symmetry forbids.", "The remaining notes are on the crystal's structure and ground state.", "The ground state's moments on uranium and neptunium are the spins alone, without the orbital moments that spin–orbit coupling brings. The real moments on uranium and neptunium, and their order, may be quite different, or they may vanish.", "r²SCAN+U can choose the wrong magnetic order, or give one to a crystal that really has none."], "caution": "The crystal's structure or ground state is in some doubt; see the notes after the results.", "values": {"sites": {"Np": {"isomer_shift_mm_per_s": 15, "quadrupole_coupling_mm_per_s": null}}}, "structure": {"cell": {"a": 8.401, "b": 10.71, "c": 11.098}, "sites": [["U", "4a", 0, 0, 0.25], ["Np", "8j", 0.1417, 0.3193, 0], ["F", "4d", 0.5, 0, 0], ["F", "8j", 0.1303, 0.7159, 0], ["F", "16k", 0.09, 0.1692, 0.1432], ["F", "16k", 0.2147, 0.0688, 0.3605]], "relaxed_in": "r²SCAN+U (U = 1 eV on uranium and 1 eV on Np)", "starting_structure": "a calculated one from the Alexandria database"}, "ground_state": {"method": "r²SCAN+U", "program": "dft", "energy_above_hull_meV_per_atom": 66, "magnetic_order": "ferromagnetic", "kind_of_order_is_decided_in_this_method": false}, "notes_on_the_results": {"notes": ["At Np the calculation gives a quadrupole coupling eQVzz of +73.45 mm/s, from Vzz = +37.5 along c and η = 0.17, with Vzz in 10²¹ V/m².", "No quadrupole coupling is given as a value, since the f shell may be partly filled, and this calculation can't be relied on for which of its orbitals are filled.", "No hyperfine field is given, since at Np it usually comes mostly from the 5f electrons' orbital moment, which needs spin–orbit coupling.", "The remaining notes are on the crystal's structure and ground state.", "The magnetic order is undecided, since the lowest states are too close to rank with confidence.", "The electrons with a U may settle in several states, and this is the lowest that a search found in this cell.", "The ground state's Fermi level lies about 0.2 eV above a gap of about 0.8 eV, with 2 electrons between them for every 28 atoms, and about 0.2 eV below a gap of about 0.7 eV, with 2 holes between them for every 28 atoms.", "The crystal comes out as a metal with its U, which suits insulators: a U favours moments, and an order of charges or orbitals that would open a gap can be missed."]}, "run_times": {"this_property": ["r²SCAN single point (28 atoms, 3×3×3 k-mesh, spin-polarised): 2.5 min on 4 vCPUs (Intel Xeon).", "r²SCAN single point (28 atoms, 192 k-points, spin-polarised): 3.8 min on 16 vCPUs (Intel Xeon).", "r²SCAN single point with electric field gradients, 2 runs (28 atoms, spin-polarised, 800 eV cutoff): 5.3 min (108 k-points) and 10 min (6×6×6 k-mesh) on 16 vCPUs (Intel Xeon).", "Together these used 5.3 vCPU-hours."]}}